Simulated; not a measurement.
{"formula": "C6H22Cl7N4Rh", "space_group": "C2/c", "property": "effective masses", "method": {"name": "r²SCAN+rVV10 without spin–orbit coupling or phonons, as the bare bands' conductivity masses, averaged over each edge's carriers at 300 K", "program": "The DFT code and BoltzTraP2 26.3.1"}, "notes": ["A carrier's mass is the harmonic mean over directions.", "The distance to the next band is the least at one k-point, among the states within 0.1 eV of the edge.", "A density-of-states mass gives the effective density of states at 300 K, and can lie under the conductivity mass where a band isn't parabolic.", "Values are capped at 50 mₑ. A heavier mass is only rough, and the interpolation's noise can make it far too light.", "Coordinates of k are in the reciprocal axes of the conventional cell.", "The remaining notes are on the crystal's structure and ground state.", "In a crystal of molecules, the gap in r²SCAN+rVV10 was typically 35 to 45% narrower than by G₀W₀ in our tests."], "caution": "Some of these results are doubtful; see the notes after them.", "structure": {"cell": {"a": 16.648, "b": 8.762, "c": 12.192, "beta": 108.88}, "sites": [["N", "8f", 0.0831, 0.1449, 0.5012], ["N", "8f", 0.138, 0.4972, 0.6853], ["H", "8f", 0.0296, 0.1464, 0.9553], ["H", "8f", 0.0328, 0.4052, 0.5592], ["H", "8f", 0.0519, 0.0207, 0.6288], ["H", "8f", 0.0528, 0.2021, 0.4236], ["H", "8f", 0.0625, 0.3117, 0.6952], ["H", "8f", 0.1026, 0.4316, 0.2197], ["H", "8f", 0.1215, 0.0648, 0.4788], ["H", "8f", 0.1556, 0.4422, 0.1243], ["H", "8f", 0.1802, 0.1831, 0.6583], ["H", "8f", 0.1777, 0.3119, 0.5436], ["H", "8f", 0.1922, 0.4634, 0.7509], ["Rh", "4c", 0.25, 0.25, 0], ["C", "8f", 0.0192, 0.0644, 0.5419], ["C", "8f", 0.0865, 0.3633, 0.6306], ["C", "8f", 0.1394, 0.2517, 0.5874], ["Cl", "4e", 0, 0.2902, 0.25], ["Cl", "8f", 0.1289, 0.4054, 0.9305], ["Cl", "8f", 0.1789, 0.0561, 0.871], ["Cl", "8f", 0.1954, 0.1523, 0.141]], "relaxed_in": "r²SCAN+rVV10", "starting_structure": "a measured one from the Crystallography Open Database"}, "values": {"electron_mass_mₑ": 1.7, "electron_masses_by_direction_mₑ": {"along c": 0.89, "along b": 1.6, "normal to the bc plane": 31}, "electron_density_of_states_mass_mₑ": 2.4, "effective_density_of_conduction_states_at_300_K_per_cm3": 9.3e+19, "conduction_bottom_at": "zone-boundary point k = (1, 0, 0)", "distance_to_the_next_conduction_band_eV": 0.06, "hole_mass_mₑ": 35, "hole_masses_by_direction_mₑ": {"along c": 19, "along b": 42, "normal to the bc plane": "over 50"}, "hole_density_of_states_mass_mₑ": 18, "effective_density_of_valence_states_at_300_K_per_cm3": 2e+21, "valence_top_at": "Γ", "distance_to_the_next_valence_band_eV": 0.0}, "ground_state": {"method": "r²SCAN+rVV10", "program": "dft", "energy_above_hull_meV_per_atom": 85, "magnetic_order": "none"}, "notes_on_the_results": {"notes": ["The valence band comes within 0.02 eV of its top at the zone-boundary point k = (1, 0, 0) too.", "Holes, whose edge lies at Γ: 19.0 mₑ along c, 42.2 along b and 110 normal to the bc plane, with a harmonic mean of 35.0. Their band comes within 0.02 eV of that edge at the zone-boundary point k = (1, 0, 0), where the gap counts as direct. Their density-of-states mass, with all bands and valleys, is 18.5 mₑ. At the edge's own wavevector, the next band lies 0.03 eV lower. Among the states within 0.1 eV of the edge, that vertical distance falls to zero.", "With spin–orbit coupling the valence top is at the zone-boundary point k = (0.5, 0.5, −0.5), so the holes' masses may differ from these."], "on_the_method": {"known_error": "We have no test on crystals of molecules or on bands as narrow as its holes', whose masses depend strongly on the functional, and whose real carriers often hop as small polarons."}}, "run_times": {"this_property": ["r²SCAN+rVV10 single point with band energies, 5 runs (80 atoms, 15 k-points): from 31 s (bands at 23 k-points) to 4.0 min (bands at 320 k-points) on 16 vCPUs (Intel Xeon), summing to 12 min.", "BoltzTraP2, band interpolation and Boltzmann transport (80 atoms, 10 bands, 420 irreducible k-points): 4 s on 4 vCPUs (Intel Xeon).", "Together these used 3.1 vCPU-hours."]}}